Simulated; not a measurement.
{"formula": "Mg2Si2AsP3", "space_group": "C2", "property": "point defect", "of": {"defect": "Al on Si's site"}, "method": {"name": "HSE06 supercell at one k-point, with the atoms held where r²SCAN left them after a search in PBEsol, and corrected for its size", "program": "VASP 6.6.1, with our DFT code for the band gap and the permittivities, and pydefect 0.10.1 for the correction", "known_error": "Only two deep acceptors' levels were checked, which were 0.06 and 0.13 eV deeper than measured."}, "notes": ["Charges from +3 to −1 were calculated, in a supercell of 48 atoms whose images lie 10.5 Å apart. There, at one mean-value k-point, away from Γ, VASP relaxed 14 defect structures with PBEsol, and then, with r²SCAN, the best at each charge that the defect held. A relaxation stops, often at its first step in the second functional, once it is predicted to gain under 4 meV more in the first or 8 meV in the second, and that gain is counted. One that runs out of steps may have up to 50 meV left. The size correction (after Kumagai and Oba) uses a static permittivity of 10.2 to 10.6 by axis.", "Only the nearest neighbours are listed, so longer bonds may be left out.", "The remaining notes are on the crystal's structure and ground state.", "The gap in r²SCAN is typically 20 to 30% too narrow, by our tests."], "caution": "Some of these results are doubtful; see the notes after them.", "values": {"host_band_gap_eV": 1.93, "stable_charges": [0, -1], "transition_levels": [{"charges": "0/-1", "above_valence_band_eV": null, "below_conduction_band_eV": null}]}, "structure": {"cell": {"a": 11.771, "b": 5.752, "c": 5.788, "beta": 118.86}, "sites": [["Mg", "4c", 0.129, 0, 0.8723], ["Si", "4c", 0.127, 0.512, 0.3821], ["As", "2a", 0, 0.2937, 0], ["P", "2b", 0, 0.7171, 0.5], ["P", "4c", 0.2502, 0.2594, 0.7063]], "relaxed_in": "r²SCAN", "starting_structure": "a calculated one from the Open Quantum Materials Database"}, "ground_state": {"method": "r²SCAN", "program": "our DFT code", "energy_above_hull_meV_per_atom": 3, "magnetic_order": "none"}, "notes_on_the_results": {"notes": ["VASP then ran HSE06 on four of the defect's structures and on the perfect cell, with the atoms held. Those are the states that were stable in r²SCAN or might become so, and the hybrid hasn't tested any other charge. The valence-band top is the perfect cell's highest level, moved by r²SCAN's step from its k-point to the true top, and the gap of 1.9 eV is HSE06's by our DFT code.", "A carrier is widely spread in the hybrid. In so small a cell its exchange with itself and the size correction then make its level too deep, so that isn't settled. In our tests such acceptors came out 0.15 to 0.35 eV deeper than measured.", "As the Fermi level rises through the gap, the defect's charge goes from 0 to −1. (0/−1) isn't settled, and came out 0.21 eV above the valence-band top and 1.72 eV below the conduction-band bottom. No positive state was found to be stable in the gap.", "Counting from the valence-band top, the study from r²SCAN's energies, in the same gap, has (0/−1) at 0.05 eV.", "At a charge of −1, it has 3 P at 2.34 Å and 1 As at 2.43 Å, where Si had 3 P at 2.26 Å and 1 As at 2.35 Å. At a charge of 0, with one unpaired electron and 39% of the atoms' spin on one As and two P, it has 3 P at 2.33 to 2.36 Å and 1 As at 2.43 Å, where Si had 3 P at 2.26 Å and 1 As at 2.35 Å.", "At a charge of 0 a carrier has a wide orbital, which in so small a cell gains up to 0.13 eV too much by exchange with itself, so it may be bound that much less."]}, "run_times": {"this_property": ["Our DFT code, r²SCAN single point (8 atoms, 60 k-points): 11 s on 4 vCPUs (AMD EPYC).", "Our DFT code, HSE06 single point with band energies (8 atoms, 60 k-points, bands at 4 k-points): 62 s on 16 vCPUs (AMD EPYC).", "Our DFT code, r²SCAN single point with band energies (8 atoms, 5×5×5 k-mesh, bands at 4 k-points): 10 s on 4 vCPUs (AMD EPYC).", "Our DFT code, r²SCAN DFPT Γ-point phonons, permittivity and Born charges with their ground state (8 atoms, 96 k-points, further k-points of its own for the field's response): 38 s on 16 vCPUs (AMD EPYC).", "pydefect, finite-size charge corrections, 18 runs: 2 to 3 s each on 4 vCPUs (AMD EPYC), summing to 48 s.", "Its runs, timed or not, include those on the perfect crystal, and the semilocal search for the defect's structures."]}}